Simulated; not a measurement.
{"formula": "LaH2Br", "space_group": "R-3m", "property": "relaxed structure and formation energy", "method": {"name": "r²SCAN+rVV10", "program": "dft", "known_error": "On layered crystals in our tests, it missed measured formation enthalpies by 0.08 eV per atom and volumes by 1.9% on average. Its competing phases and elements may have used any of our builds. Put on one zero, their energies agreed within 0.13 meV per atom in nine of ten, but about one magnetic run in fifty ended in another state."}, "notes": ["A learned potential took the relaxation's first steps, and DFT finished it. No distortion of lower symmetry was looked for, except any that an order of spins or orbitals brings, so the crystal may be unstable against one.", "The hull is built from a list of measured and predicted phases of these elements, in the same method. Most of those were relaxed by a learned potential and then loosely by DFT, which in a few left the potential's cell as it was.", "The formation energy leaves out zero-point energy, which matters with so much hydrogen.", "A label such as H1 counts that element's sites, in the structure's order.", "The formation energy is relative to double hcp La, H₂ molecules and solid Br₂.", "Our list of phases has no other structure of this formula, so none was compared.", "The gap in r²SCAN+rVV10 is typically 20 to 30% too narrow, by our tests."], "structure": {"cell": {"a": 4.034, "c": 31.634}, "sites": [["La", "6c", 0, 0, 0.1118], ["H", "6c", 0, 0, 0.1882], ["H", "6c", 0, 0, 0.4526], ["Br", "6c", 0, 0, 0.2843]], "relaxed_in": "r²SCAN+rVV10", "before_relaxation": {"source": "a calculated one, made by putting other elements into a structure from the Materials Project or the Crystallography Open Database and relaxing it with the learned potential PET-OMat", "space_group": "R-3m", "cell": {"a": 4.054, "c": 32.585}, "sites": [["La", "6c", 0, 0, 0.1134], ["H", "6c", 0, 0, 0.1877], ["H", "6c", 0, 0, 0.4537], ["Br", "6c", 0, 0, 0.2809]]}}, "values": {"formation_energy_eV_per_atom": -1.284, "energy_above_hull_meV_per_atom": 0, "cohesive_energy_eV_per_atom": 3.88, "band_gap_eV": 2.63, "gap_is_direct": false, "least_direct_gap_eV": 3.15, "density_g_per_cm3": 4.94, "volume_Å3_per_atom": 18.57, "magnetic_order": "none", "dimensions_of_bonding": 2, "is_polar": false, "nearest_neighbours_Å": {"La–H": 2.34, "H–Br": 3.04}, "neighbours": {"La": "7 H (3 at 2.34, 1 at 2.42 and 3 at 2.56 Å) and 3 Br at 3.06 Å", "H1": "4 La (1 at 2.42 and 3 at 2.56 Å)", "H2": "3 La at 2.34 Å", "Br": "1 H at 3.04 Å and 3 La at 3.06 Å"}, "lowest_mixture_of_other_formulas": [{"formula": "LaH3", "space_group": "Fm-3m", "share_of_atoms": 0.5, "formation_energy_eV_per_atom": -0.704, "structure_is_from": "the Materials Project"}, {"formula": "LaHBr2", "space_group": "P6_3/mmc", "share_of_atoms": 0.5, "formation_energy_eV_per_atom": -1.835, "structure_is_from": "the Materials Project"}], "energy_above_that_mixture_meV_per_atom": -14}, "notes_on_the_results": {"notes": ["Through its 7 H and 3 Br, La shares faces with 6 La, and edges with 3 La.", "The strongest bonds, judged by their lengths, form layers, and the shortest contact between those is Br–Br at 3.88 Å.", "No moments survive from a start with parallel spins.", "The band gap is indirect, from the zone-boundary point k = (0, 0, 1.5) to a point near k = (0.31, 0.33, 1.22). The least direct gap lies at the zone-boundary point k = (0, 0, 1.5). Here k is in the reciprocal axes of the conventional cell."]}, "run_times": {"relaxation_and_ground_state": ["The learned potential PET-MAD, first guess at the structure, which DFT may not use (8 atoms): 11 s on 4 vCPUs (AMD EPYC).", "r²SCAN+rVV10 single point (8 atoms, 100 k-points, spin-polarised): 6 s on 4 vCPUs (Intel Xeon).", "r²SCAN+rVV10 relaxation (8 atoms, 100 k-points, 7 steps): 12 s on 4 vCPUs (Intel Xeon).", "r²SCAN+rVV10 relaxation (8 atoms, 338 k-points, 2 steps): 7 s on 16 vCPUs (Intel Xeon).", "r²SCAN+rVV10 single point with band energies, 2 runs (8 atoms, 100 k-points): 6 s (bands at 20 k-points) and 12 s (bands at 60 k-points) on 4 vCPUs (Intel Xeon).", "Together these used 5.0 vCPU-minutes."]}}